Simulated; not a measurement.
{"material": "Ir(001) on AlN(10−10) (wurtzite structure)", "family": "metal films on covalent crystals", "design": {"metal": "Ir(001)", "substrate": "AlN(10-10)"}, "interface": "Ir(001) on AlN(10−10) (wurtzite structure)", "metal_structure": "fcc", "model": "A clean film on a clean face, at 0 K. It is strained to a common cell with at least six of its atoms to a layer, and never to a smaller one or a multiple of that, even where the two lattices match, so it usually meets the face at many different sites. The work of adhesion is the work to part them, or twice the metal's surface energy if that is less. The contact angle follows from it by the Young–Dupré equation.", "method": "r²SCAN+rVV10 with PAW at 450 eV, in the DFT code. The learned potential PET-MAD searched for the face's reconstruction and the film's placing, and DFT relaxed the lowest that it found, with the ceramic's lower half held and the film's outer layers rigid. There is no dipole correction. Each material's crystal and surface energy, and an insulator's band edges, were calculated once beforehand, and aren't among this design's timed runs.", "check_against_measurements": {"summary": "This method failed its check. The work of adhesion was compared with published wetting, mostly read at second hand. Nearly all is of liquid drops, whose works were divided by 0.78, the median ratio of the liquids' measured tensions to the calculated surface energies. On 27 pairs, changes were 0.65 J/m² off, where 0.45 was allowed and predicting none gives 0.61, and the values were 0.7 J/m² too high on average, perhaps because the measured faces were oxidised. Changes of metal on one crystal were 0.44 off, against 0.70, and changes of crystal 0.92, against 0.36. The angle was not scored, and the height and the barrier are unchecked. Only six of the listed crystals were compared, and no film of Sb, Bi or a compound.", "properties": {}}, "work_of_adhesion_J_per_m2": 3.22, "work_to_part_J_per_m2": 3.22, "work_to_part_before_sides_relax_J_per_m2": 4.03, "work_to_part_by_PET_MAD_J_per_m2": 2.4, "given_back_as_sides_relax_J_per_m2": {"film": 0.16, "ceramic": 0.65}, "contact_angle_degrees": 95, "metal_surface_energy_J_per_m2": 3.55, "ceramic_surface_energy_mean_of_both_faces_J_per_m2": 2.61, "first_layer_above_highest_ceramic_atom_angstrom": 1.96, "first_layer_to_nearest_ceramic_atom": {"Ir–Al": {"least_angstrom": 2.51, "mean_angstrom": 2.7, "film_atoms": 11, "film_atoms_near_the_least": 9, "near_means_within_angstrom": 0.35}, "Ir–N": {"least_angstrom": 2.1, "mean_angstrom": 2.61, "film_atoms": 11, "film_atoms_near_the_least": 6, "near_means_within_angstrom": 0.35}}, "in_the_top_angstrom_of_a_cell_of_the_bare_face": "2 N and 2 Al", "area_angstrom2": 77.1, "film_principal_strains": [-0.0131, -0.0332], "angle_as_laid_between_film_shortest_in_plane_bond_and_face_shortest_repeat_degrees": 31.0, "k_mesh": [5, 2, 1], "electron_barrier_with_HSE06_edges_eV": 3.47, "ceramic_HSE06_gap_on_its_mesh_eV": 5.63, "barrier_range_over_the_middle_atoms_eV": 0.48, "barrier_definition": "The bulk's HSE06 conduction edge, lined up on the electrostatic potential at the slab's middle atoms, less the slab's r²SCAN+rVV10 Fermi level. The range is the span of those atoms' line-ups. That span is between single sites of a thin, relaxed slab, and isn't the mean's error. In 173 test designs the innermost atoms alone moved the mean by at most about 0.25 eV.", "bulk_HSE06_and_r2SCAN_edges_seconds_on_16_CPUs": 20, "structure_relaxed_by_PET_MAD": {"cell_angstrom": [[3.103, 4.973, 0.0], [-12.412, 4.973, 0.0], [0.0, 0.0, 27.833]], "elements": ["Al", "Al", "Al", "Al", "Al", "N", "N", "N", "N", "N", "Al", "Al", "Al", "Al", "Al", "N", "N", "N", "N", "N", "Al", "Al", "Al", "Al", "Al", "N", "N", "N", "N", "N", "Al", "Al", "Al", "Al", "Al", "N", "N", "N", "N", "N", "Al", "Al", "Al", "Al", "Al", "N", "N", "N", "N", "N", "Al", "Al", "Al", "Al", "Al", "N", "N", "N", "N", "N", "Al", "Al", "Al", "Al", "Al", "N", "N", "N", "N", "N", "Al", "Al", "Al", "Al", "Al", "N", "N", "N", "N", "N", "Ir", "Ir", "Ir", "Ir", "Ir", "Ir", "Ir", "Ir", "Ir", "Ir", "Ir", "Ir", "Ir", "Ir", "Ir", "Ir", "Ir", "Ir", "Ir", "Ir", "Ir", "Ir", "Ir", "Ir", "Ir", "Ir", "Ir", "Ir", "Ir", "Ir", "Ir", "Ir", "Ir", "Ir", "Ir", "Ir", "Ir", "Ir", "Ir", "Ir", "Ir", "Ir", "Ir", "Ir"], "positions_angstrom": [[0.0, 0.126, 5.695], [-9.308, 5.099, 5.695], [-6.206, 5.099, 5.695], [0.0, 5.099, 5.695], [-3.103, 5.099, 5.695], [-9.309, 6.848, 5.5], [-6.206, 6.848, 5.5], [-3.103, 6.848, 5.5], [0.0, 1.876, 5.5], [-3.103, 1.876, 5.5], [-7.757, 7.432, 6.265], [-4.654, 7.432, 6.265], [-4.654, 2.459, 6.265], [-10.86, 7.432, 6.265], [-1.551, 2.459, 6.265], [-10.86, 4.358, 6.333], [-7.757, 4.358, 6.333], [-4.654, 4.358, 6.333], [1.552, 4.358, 6.333], [-1.551, 4.358, 6.333], [-10.86, 4.988, 8.169], [-7.757, 4.988, 8.169], [-4.654, 4.988, 8.169], [1.552, 4.988, 8.169], [-1.551, 4.988, 8.169], [-7.757, 6.874, 8.143], [-4.654, 6.874, 8.143], [-4.654, 1.901, 8.143], [-10.86, 6.874, 8.143], [-1.552, 1.901, 8.143], [-9.309, 7.455, 9.022], [-6.206, 7.456, 9.022], [-3.103, 7.456, 9.022], [0.0, 2.483, 9.022], [-3.103, 2.483, 9.022], [-9.309, 9.353, 9.022], [-9.309, 4.38, 9.022], [-6.206, 4.38, 9.022], [0.0, 4.38, 9.022], [-3.103, 4.38, 9.022], [-9.311, 9.951, 10.824], [-9.304, 4.974, 10.828], [-6.198, 4.973, 10.836], [-0.0, 4.973, 10.841], [-3.101, 4.975, 10.836], [-9.312, 6.868, 10.818], [-6.202, 6.867, 10.815], [-3.1, 6.87, 10.818], [-0.005, 1.902, 10.816], [-3.107, 1.897, 10.823], [-7.758, 7.459, 11.687], [-4.652, 7.457, 11.696], [-4.66, 2.492, 11.698], [1.548, 2.493, 11.694], [-1.554, 2.482, 11.701], [-10.862, 4.378, 11.708], [-7.749, 4.379, 11.733], [-4.639, 4.386, 11.762], [1.558, 4.39, 11.745], [-1.559, 4.38, 11.756], [-10.881, 4.965, 13.506], [-7.732, 4.974, 13.537], [-4.653, 4.972, 13.583], [1.581, 4.955, 13.57], [-1.546, 4.979, 13.56], [-7.746, 6.848, 13.475], [-4.674, 6.852, 13.482], [-4.677, 1.881, 13.485], [-10.901, 6.843, 13.466], [-1.568, 1.882, 13.497], [-9.331, 7.342, 14.389], [-6.218, 7.495, 14.368], [-6.238, 2.437, 14.439], [-0.014, 2.482, 14.411], [-3.136, 2.424, 14.378], [-9.272, 9.239, 14.384], [-9.317, 4.429, 14.364], [-6.196, 4.315, 14.388], [0.005, 4.376, 14.388], [-3.07, 4.391, 14.555], [-6.444, 10.136, 16.343], [-7.917, 12.383, 16.619], [-2.889, 9.286, 16.471], [-4.272, 11.563, 16.578], [-8.84, 8.874, 16.448], [2.241, 6.158, 16.587], [0.784, 8.368, 16.534], [-0.556, 10.637, 16.369], [-5.114, 7.849, 16.643], [3.102, 9.72, 16.448], [-1.444, 6.992, 16.596], [-6.98, 8.379, 18.446], [-8.353, 10.609, 18.467], [-3.286, 7.432, 18.453], [-4.698, 9.708, 18.464], [-6.095, 11.961, 18.458], [1.788, 4.275, 18.464], [0.39, 6.548, 18.446], [-1.05, 8.806, 18.463], [-2.434, 11.042, 18.453], [2.617, 7.934, 18.454], [1.24, 10.173, 18.488], [-6.528, 10.167, 20.415], [-7.939, 12.427, 20.415], [-2.861, 9.262, 20.415], [-4.272, 11.523, 20.415], [-8.785, 8.81, 20.415], [2.216, 6.098, 20.415], [0.806, 8.358, 20.415], [-0.604, 10.619, 20.415], [-5.118, 7.906, 20.415], [3.063, 9.715, 20.415], [-1.451, 7.002, 20.415], [-6.951, 8.358, 22.333], [-8.362, 10.619, 22.333], [-3.284, 7.454, 22.333], [-4.695, 9.715, 22.333], [-6.105, 11.975, 22.333], [1.793, 4.29, 22.333], [0.383, 6.55, 22.333], [-1.028, 8.81, 22.333], [-2.438, 11.071, 22.333], [2.64, 7.906, 22.333], [1.229, 10.167, 22.333]]}, "structure_relaxed_by_DFT": {"cell_angstrom": [[3.103, 4.973, 0.0], [-12.412, 4.973, 0.0], [0.0, 0.0, 27.833]], "elements": ["Al", "Al", "Al", "Al", "Al", "N", "N", "N", "N", "N", "Al", "Al", "Al", "Al", "Al", "N", "N", "N", "N", "N", "Al", "Al", "Al", "Al", "Al", "N", "N", "N", "N", "N", "Al", "Al", "Al", "Al", "Al", "N", "N", "N", "N", "N", "Al", "Al", "Al", "Al", "Al", "N", "N", "N", "N", "N", "Al", "Al", "Al", "Al", "Al", "N", "N", "N", "N", "N", "Al", "Al", "Al", "Al", "Al", "N", "N", "N", "N", "N", "Al", "Al", "Al", "Al", "Al", "N", "N", "N", "N", "N", "Ir", "Ir", "Ir", "Ir", "Ir", "Ir", "Ir", "Ir", "Ir", "Ir", "Ir", "Ir", "Ir", "Ir", "Ir", "Ir", "Ir", "Ir", "Ir", "Ir", "Ir", "Ir", "Ir", "Ir", "Ir", "Ir", "Ir", "Ir", "Ir", "Ir", "Ir", "Ir", "Ir", "Ir", "Ir", "Ir", "Ir", "Ir", "Ir", "Ir", "Ir", "Ir", "Ir", "Ir"], "positions_angstrom": [[0.0, 0.126, 5.695], [-9.308, 5.099, 5.695], [-6.206, 5.099, 5.695], [0.0, 5.099, 5.695], [-3.103, 5.099, 5.695], [-9.309, 6.848, 5.5], [-6.206, 6.848, 5.5], [-3.103, 6.848, 5.5], [0.0, 1.876, 5.5], [-3.103, 1.876, 5.5], [-7.757, 7.432, 6.265], [-4.654, 7.432, 6.265], [-4.654, 2.459, 6.265], [-10.86, 7.432, 6.265], [-1.551, 2.459, 6.265], [-10.86, 4.358, 6.333], [-7.757, 4.358, 6.333], [-4.654, 4.358, 6.333], [1.552, 4.358, 6.333], [-1.551, 4.358, 6.333], [-10.86, 4.988, 8.169], [-7.757, 4.988, 8.169], [-4.654, 4.988, 8.169], [1.552, 4.988, 8.169], [-1.551, 4.988, 8.169], [-7.757, 6.874, 8.143], [-4.654, 6.874, 8.143], [-4.654, 1.901, 8.143], [-10.86, 6.874, 8.143], [-1.552, 1.901, 8.143], [-9.309, 7.455, 9.022], [-6.206, 7.456, 9.022], [-3.103, 7.456, 9.022], [0.0, 2.483, 9.022], [-3.103, 2.483, 9.022], [-9.309, 9.353, 9.022], [-9.309, 4.38, 9.022], [-6.206, 4.38, 9.022], [0.0, 4.38, 9.022], [-3.103, 4.38, 9.022], [-9.31, 9.95, 10.823], [-9.305, 4.972, 10.827], [-6.199, 4.972, 10.835], [-0.001, 4.971, 10.84], [-3.1, 4.974, 10.831], [-9.314, 6.866, 10.817], [-6.206, 6.866, 10.817], [-3.104, 6.869, 10.815], [-0.007, 1.902, 10.818], [-3.108, 1.894, 10.821], [-7.763, 7.455, 11.689], [-4.654, 7.453, 11.699], [-4.662, 2.49, 11.693], [1.546, 2.492, 11.696], [-1.557, 2.479, 11.706], [-10.861, 4.374, 11.706], [-7.752, 4.376, 11.727], [-4.639, 4.384, 11.751], [1.558, 4.389, 11.739], [-1.56, 4.377, 11.748], [-10.881, 4.961, 13.505], [-7.734, 4.972, 13.535], [-4.649, 4.962, 13.574], [1.582, 4.958, 13.565], [-1.555, 4.98, 13.555], [-7.757, 6.844, 13.468], [-4.673, 6.843, 13.476], [-4.683, 1.878, 13.463], [-10.904, 6.835, 13.456], [-1.573, 1.885, 13.496], [-9.341, 7.33, 14.396], [-6.226, 7.485, 14.363], [-6.234, 2.427, 14.434], [-0.013, 2.486, 14.409], [-3.151, 2.42, 14.384], [-9.272, 9.23, 14.37], [-9.316, 4.424, 14.362], [-6.192, 4.305, 14.363], [0.003, 4.378, 14.366], [-3.073, 4.399, 14.558], [-6.458, 10.153, 16.366], [-7.918, 12.412, 16.615], [-2.881, 9.294, 16.454], [-4.261, 11.56, 16.573], [-8.822, 8.879, 16.445], [2.237, 6.151, 16.589], [0.813, 8.367, 16.529], [-0.57, 10.65, 16.414], [-5.104, 7.882, 16.636], [3.103, 9.719, 16.442], [-1.433, 7.006, 16.591], [-6.962, 8.383, 18.42], [-8.34, 10.618, 18.435], [-3.271, 7.446, 18.422], [-4.684, 9.723, 18.442], [-6.087, 11.979, 18.424], [1.804, 4.296, 18.441], [0.394, 6.563, 18.423], [-1.032, 8.819, 18.434], [-2.423, 11.056, 18.424], [2.634, 7.939, 18.432], [1.249, 10.18, 18.456], [-6.519, 10.177, 20.406], [-7.929, 12.437, 20.406], [-2.852, 9.273, 20.406], [-4.262, 11.533, 20.406], [-8.775, 8.82, 20.406], [2.226, 6.108, 20.406], [0.816, 8.368, 20.406], [-0.595, 10.629, 20.406], [-5.108, 7.916, 20.406], [3.072, 9.725, 20.406], [-1.441, 7.012, 20.406], [-6.942, 8.368, 22.323], [-8.352, 10.629, 22.323], [-3.275, 7.464, 22.323], [-4.685, 9.725, 22.323], [-6.096, 11.985, 22.323], [1.803, 4.3, 22.323], [0.392, 6.56, 22.323], [-1.018, 8.821, 22.323], [-2.428, 11.081, 22.323], [2.649, 7.916, 22.323], [1.239, 10.177, 22.323]]}, "notes_on_the_results": {"warnings": ["The ceramic's top, from which the height is taken, is at its highest N, and 0.20 Å above the bare face's. Of the atoms in its outer 1 Å, 1 of 10 N has risen by 0.20 Å and 5 of 10 Al have risen by 0.21 to 0.28 Å. The rest have kept their heights within 0.1 Å."]}, "run_times": ["search of a film's placings with PET-MAD (124 atoms): 48 s on 16 vCPUs (Intel Xeon).", "r²SCAN+rVV10 relaxation of a slab, 5 runs (44 to 124 atoms): 51 to 398 s each on 16 vCPUs (AMD EPYC, Intel Xeon).", "r²SCAN+rVV10 levels of a slab (124 atoms): 130 s on 16 vCPUs (Intel Xeon)."]}